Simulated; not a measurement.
{"formula": "Mn0.5Sc0.5IrSi", "space_group": "Pnma", "property": "random alloy", "of": {"alloy": "Mn1-xScxIrSi", "x": 0.5}, "method": {"name": "r²SCAN on a special quasirandom cell of 48 atoms, at 0 K and without the entropy of mixing", "program": "The DFT code, and icet 4.0 for the arrangement", "known_error": "We have no test on such alloys, and in our tests on eight alloys of two metals, the mixing energy missed the measured or fitted one by 17 meV per atom on average, and by 48 in Cu–Au."}, "notes": ["The cell's spins were started in the antiferromagnetic order that was found for MnIrSi. No other start was tried, so a lower state may exist, and a real alloy's spins may be disordered. The mixing energy is taken from each end member's own lowest state, which for ScIrSi has no moments.", "In our tests on metals, r²SCAN made strong magnets' moments 14% too large on average, and gave moments to many that have no magnetic order, which can also shift a mixing energy."], "structure": {"cell": {"a": 6.391, "b": 3.964, "c": 7.176}, "sites": [[{"Mn": 0.5, "Sc": 0.5}, "4c", 0.0169, 0.25, 0.1788], ["Ir", "4c", 0.16, 0.25, 0.5594], ["Si", "4c", 0.2877, 0.25, 0.8748]], "relaxed_in": "r²SCAN", "starting_structure": "one between the relaxed MnIrSi and ScIrSi, both begun in the structure of MnIrSi, which is a calculated one from the Materials Project"}, "values": {"mixing_energy_meV_per_atom": 25.0, "interaction_parameter_eV_per_shared_site": 0.3, "formation_energy_eV_per_atom": -0.95, "net_spin_moment_μB_per_atom": 0.0, "mean_sizes_of_spin_moments_in_atomic_spheres_μB": {"Mn": 3.94}, "density_g_per_cm3": 9.88, "volume_Å3_per_atom": 15.15, "volume_above_vegards_law_percent": 0.7}, "ground_state": {"method": "r²SCAN", "program": "dft", "energy_above_hull_meV_per_atom": 25}, "notes_on_the_results": {"notes": ["The mixing energy takes the end members on the cell's own k-points, and would be 25.0 meV per atom with them on their usual meshes. In our tests on small cells of metals, the k-points left errors of up to 4 meV per atom in the mixing energy.", "The structure is the supercell's average, in MnIrSi's symmetry, and the atoms lie up to 0.10 Å from its sites. A learned potential took the relaxation's first steps, and DFT finished it.", "The formation energy is relative to antiferromagnetic δ-Mn (lower in r²SCAN than its usual form), hcp Sc (ferromagnetic in r²SCAN, unlike the real metal; the moments lower that metal by about 40 meV per Sc atom), fcc Ir and diamond Si."]}, "run_times": {"this_property": ["r²SCAN single point, 4 runs (12 atoms, spin-polarised): from 10 s (60 k-points) to 26 s (240 k-points, light settings) on 4 vCPUs (AMD EPYC), summing to 80 s.", "r²SCAN single point, 18 runs (spin-polarised): from 10 s (12 atoms, 240 k-points, light settings) to 32 s (24 atoms, 189 k-points, light settings) on 16 vCPUs (AMD EPYC), summing to 5.2 min.", "r²SCAN relaxation, 3 runs (spin-polarised): from 16 s (12 atoms, 224 k-points, 7 steps) to 40 s (24 atoms, 120 k-points, 6 steps) on 16 vCPUs (AMD EPYC), summing to 85 s.", "r²SCAN single point with band energies, 3 runs (24 atoms, 264 k-points, spin-polarised): from 28 s (bands at 15 k-points) to 81 s (bands at 210 k-points) on 16 vCPUs (AMD EPYC), summing to 2.5 min.", "r²SCAN single point with density of states (24 atoms, 70 k-points, 560-point k-mesh for the density of states, spin-polarised): 36 s on 16 vCPUs (AMD EPYC).", "r²SCAN+SOC single point with density of states (24 atoms, 70 k-points, 560-point k-mesh for the density of states): 19 min on 16 vCPUs (AMD EPYC).", "r²SCAN+SOC single point with band energies (24 atoms, 70 k-points, bands at 14 k-points): 5.5 min on 16 vCPUs (AMD EPYC).", "The learned potential PET-MAD, first guess at the structure, which DFT may not use (12 atoms): 14 s on 4 vCPUs (Intel Xeon).", "r²SCAN single point, 3 runs (12 atoms): from 8 s (224 k-points, light settings) to 17 s (450 k-points) on 4 vCPUs (AMD EPYC), summing to 39 s.", "r²SCAN single point, 5 runs: from 7 s (12 atoms, 224 k-points, spin-polarised, light settings) to 4.1 min (48 atoms, 144 k-points, spin-polarised) on 16 vCPUs (AMD EPYC), summing to 5.3 min.", "r²SCAN relaxation, 2 runs: 10 s (12 atoms, 224 k-points, 6 steps) and 3.7 min (48 atoms, 60 k-points, spin-polarised, 5 steps) on 16 vCPUs (AMD EPYC).", "r²SCAN single point with band energies, 2 runs (12 atoms, 224 k-points): 11 s (bands at 226 k-points) and 17 s (bands at 652 k-points) on 16 vCPUs (AMD EPYC).", "r²SCAN single point with band energies (12 atoms, 224 k-points, bands at 32 k-points): 13 s on 4 vCPUs (AMD EPYC).", "The learned potential PET-OMat, relaxations of the shaken end members, with the choice of their supercell (48 atoms): 23 s on 4 vCPUs (Intel Xeon).", "icet and the learned potential PET-OMat, search for a special quasirandom structure, and its relaxation to start DFT from (48 atoms): 29 s on 4 vCPUs (Intel Xeon).", "Together these used 12 vCPU-hours.", "Of these, the runs added for a random alloy's supercell (methods run: r²SCAN, a learned potential) used 5.2 vCPU-hours.", "A calculation may also rest on runs that weren't added for it.", "Its runs, timed or not, include those on its pure end members."]}}